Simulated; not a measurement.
{"formula": "Y2PtGa8", "space_group": "P4/mmm", "property": "orbital make-up of the electronic states", "method": {"name": "r²SCAN, with Löwdin's projections of the states", "program": "our DFT code", "known_error": "In our tests on 61 crystals, our DFT code and VASP agreed within 0.05 eV on a centre and 1 point on a share nine times in ten, but another choice of orbitals often changes a share by 10 to 60% of itself, and typically moves a centre by 0.1 eV, or by 0.3 for an early metal's d and 0.7 for a metal's p."}, "notes": ["Our DFT code projects the states on free atoms' orbitals, made orthogonal by Löwdin's method, and our own script averages over energy, so counts and shares are approximate.", "A shell's centre is the mean energy of the middle 80% of its filled states, over all its element's atoms, and its marks are the means around their 10% and 90% points. Its count includes its share of the bonds, so a formally empty shell has one too.", "Energies are from the Fermi level, and states are counted down to −12 eV, or −17 for Y 4d, Ga 4s and Ga 4p. A shell may have gaps between its marks, so its centre is a mean and needn't be a level. Weight in a distant band can pull a mark far out, and the centre too.", "Densities of states are of both spins, and are converged to about 5%, except beside narrow peaks and in dips. Those at the Fermi level are averaged over about 0.1 eV, so beside a steep edge they take in its tail.", "The rest of the states lies in shells that aren't named, such as most elements' outer s, or in no orbital, as between the atoms. Most metals' empty p shells aren't projected on, so their neighbours' counts and shares take in part of that weight.", "The d shell of Y is wide enough to take in part of the neighbours' states, so its weight in the filled states and at the Fermi level can be too high.", "These states are calculated without spin–orbit coupling, which would split Pt 5d."], "structure": {"cell": {"a": 4.314, "c": 11.045}, "sites": [["Y", "2g", 0, 0, 0.3108], ["Pt", "1a", 0, 0, 0], ["Ga", "2e", 0, 0.5, 0.5], ["Ga", "2h", 0.5, 0.5, 0.3029], ["Ga", "4i", 0, 0.5, 0.126]], "relaxed_in": "r²SCAN", "starting_structure": "a calculated one from the Alexandria database"}, "values": {"filled_shells": {"Y 4d": {"electrons_per_atom": 2.4, "centre_eV": -2.94, "lower_mark_eV": -7.1, "upper_mark_eV": -0.6}, "Pt 5d": {"electrons_per_atom": 8.9, "centre_eV": -4.66, "lower_mark_eV": -6.6, "upper_mark_eV": -2.6}, "Ga 4s": {"electrons_per_atom": 1.1, "centre_eV": -6.47, "lower_mark_eV": -9.6, "upper_mark_eV": -2.2}, "Ga 4p": {"electrons_per_atom": 1.9, "centre_eV": -3.65, "lower_mark_eV": -8.3, "upper_mark_eV": -0.9}}, "states_at_the_fermi_level_per_eV_per_atom": 0.34, "mean_states_per_eV_per_atom_in_ranges_from_the_fermi_level": {"−1.5 to 0 eV": 0.33, "−0.3 to 0 eV": 0.33, "0 to 0.3 eV": 0.32, "0 to 1.5 eV": 0.36}, "shares_at_the_fermi_level_percent": {"Ga 4p": 53, "Y 4d": 22, "Ga 4s": 17, "Pt 5d": 5, "the rest": 3}, "states_at_the_fermi_level_per_eV_per_atom_of_its_element": {"Y 4d": 0.4, "Pt 5d": 0.19, "Ga 4s": 0.079, "Ga 4p": 0.24}}, "ground_state": {"method": "r²SCAN", "program": "our DFT code", "energy_above_hull_meV_per_atom": 34, "magnetic_order": "none"}, "notes_on_the_results": {"notes": ["Within 1.5 eV of the Fermi level the density of states, per eV and atom and averaged over about 0.1 eV, is highest (0.51) at the lower end of that range. Within 1.5 eV of the Fermi level it is lowest (0.28) at −0.55 eV."]}, "run_times": {"this_property": ["Our DFT code, r²SCAN single point with density of states (11 atoms, 256 k-points, 1,350-point k-mesh for the density of states): 19 s on 16 vCPUs (AMD EPYC)."]}}